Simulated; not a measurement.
{"formula": "LiYbW2O8", "space_group": "P2/c", "property": "relaxed structure and ground state", "method": {"name": "r²SCAN0", "program": "dft", "in_general": "The crystal is relaxed with density functional theory in a plane-wave PAW code, using r²SCAN0, a hybrid of r²SCAN with a quarter of exact exchange, with spin. DFT starts from a learned potential's guess (PET-MAD or PET-OMat) where that lies near the starting structure, and from the starting structure too where the guess goes far. A few collinear magnetic orders are tried wherever a moment survives, and the relaxation keeps the starting symmetry unless such an order lowers it. All this is at 0 K, for perfectly ordered crystals, without zero-point energy, spin–orbit coupling, a Hubbard U or long-range dispersion forces. Here r²SCAN relaxes each crystal first and searches its magnetic orders. r²SCAN0 then relaxes it again on a coarser k-mesh, and its energy is corrected to the usual mesh by the change that r²SCAN shows between the two. In HSE06, where we tested it, that leaves an error of about 2 meV per atom in an insulator, and up to 20 in a metal. Where both functionals give a crystal no moments and a gap of over 0.15 eV, and r²SCAN shows that the coarser mesh displaces its structure, that is corrected in the same way."}, "notes": ["Yb's 4f electrons are in the valence. Functionals often place such levels poorly, and we haven't tested r²SCAN0 on them."], "values": {"volume_Å3_per_atom": 11.78, "density_g_per_cm3": 7.93, "formation_energy_eV_per_atom": -2.68, "band_gap_eV": 6.27, "least_direct_gap_eV": 6.4, "magnetic_order": "ferromagnetic", "net_spin_moment_μB_per_formula_unit": 1.0, "largest_atomic_spin_moment_μB": 0.99}, "structure": {"cell": {"a": 4.933, "b": 5.842, "c": 10.798, "beta": 114.66}, "sites": [["Li", "2e", 0, 0.2376, 0.25], ["Yb", "2f", 0.5, 0.8168, 0.25], ["W", "4g", 0.2654, 0.3205, 0.0159], ["O", "4g", 0.1544, 0.3933, 0.5971], ["O", "4g", 0.2274, 0.1286, 0.1335], ["O", "4g", 0.2827, 0.1364, 0.889], ["O", "4g", 0.3475, 0.4085, 0.3886]], "relaxed_in": "r²SCAN0", "starting_structure": "a calculated one from the Materials Project", "before_relaxation": {"space_group": "P2/c", "cell": {"a": 5.073, "b": 6.027, "c": 11.146, "beta": 114.66}, "sites": [["Li", "2e", 0, 0.2273, 0.25], ["Yb", "2f", 0.5, 0.8395, 0.25], ["W", "4g", 0.2564, 0.3289, 0.0113], ["O", "4g", 0.1605, 0.3855, 0.5946], ["O", "4g", 0.2283, 0.1484, 0.1357], ["O", "4g", 0.2799, 0.1316, 0.8921], ["O", "4g", 0.3359, 0.4095, 0.3931]]}}, "notes_on_the_results": {"notes": ["Relaxed LiYbW₂O₈: space group P2/c, 24 atoms in the primitive cell, 11.78 Å³ per atom, 7.93 g/cm³", "Neighbours: Li has 6 O (2 at 2.01, 2 at 2.10 and 2 at 2.69 Å) [2 more O at 3.00 Å]. Yb has 6 O (2 at 2.19, 2 at 2.20 and 2 at 2.30 Å) [YbO₆ octahedron, angles 75 to 112°; 2 more O at 3.07 Å]. W has 6 O at 1.76 to 2.24 Å [WO₆ octahedron, uneven bonds, angles 72 to 103°]. O1 has 2 W at 1.96 and 2.07 Å and 1 Yb at 2.19 Å. O2 has 1 W at 1.76 Å, 1 Li at 2.10 Å and 1 Yb at 2.30 Å. O3 has 1 W at 1.77 Å, 1 Yb at 2.20 Å and 1 Li at 2.69 Å. O4 has 2 W at 1.83 and 2.24 Å and 1 Li at 2.01 Å. The shortest W–W distance is 3.25 Å, Li–W 3.33 Å, Li–Yb 3.48 Å and Yb–W 3.61 Å.", "DFT ends in this structure both from the starting structure and from a learned potential's guess.", "Formation energy: −2.680 eV per atom, from bcc Li (space group Im-3m), fcc Yb (space group Fm-3m), bcc W (space group Im-3m) and O₂ molecules.", "Magnetism: undecided, since no other order was obtained on this structure. The results here are for the one that reached it, which is ferromagnetic, with a net moment of 1.00 μB per formula unit (μ₀M = 0.082 T). That doubt is from r²SCAN's search. The moments within atomic spheres, whose radii are about 0.4 of each atom's shortest bond and so grow with it, are Yb 0.99 μB. This order is the lowest that a search in r²SCAN found from 13 collinear starts. r²SCAN0 didn't give both parallel and opposed spins in states that can be compared, so no energy between orders is given.", "This order strains the crystal by up to 0.4% and shifts atoms by up to 0.02 Å, which is averaged out in the structure above.", "r²SCAN had relaxed the crystal to 11.94 Å³ per atom.", "Band gap (r²SCAN0): 6.27 eV, indirect, from a point near k = (0.4, 0, 0) to the zone-boundary point k = (0, 0.5, 0). Both edges belong to the minority spin. The least direct gap within one spin is 6.40 eV, at the zone-boundary point k = (0, 0.5, 0). On this structure r²SCAN's gap is 0.90 eV, and direct, at the zone-boundary point k = (0.5, 0, −0.5). Here k is in the reciprocal axes of the conventional cell."]}, "run_times": {"this_calculation": ["The learned potential PET-MAD, first guess at the structure, which DFT may not use (24 atoms): 14 s on 4 vCPUs (Intel Xeon).", "r²SCAN single point, 23 runs (spin-polarised): from 26 s (24 atoms, 48 k-points, light settings) to 3.5 min (48 atoms, 64 k-points) on 16 vCPUs, summing to 27 min.", "r²SCAN single point (24 atoms, 48 k-points, light settings): 18 s on 4 vCPUs (AMD EPYC).", "r²SCAN relaxation, 6 runs (spin-polarised): from 2.5 min (48 atoms, 36 k-points, 2 steps) to 11 min (48 atoms, 40 k-points, 11 steps) on 16 vCPUs, summing to 36 min.", "r²SCAN relaxation (48 atoms, 36 k-points, spin-polarised, 9 steps): 20 min on 32 vCPUs (AMD EPYC).", "r²SCAN relaxation, with its SCF unconverged (48 atoms, 36 k-points, spin-polarised): 8.8 min on 16 vCPUs (Intel Xeon).", "r²SCAN0 single point, 2 runs (48 atoms, 8 k-points, spin-polarised): 18 min each on 32 vCPUs.", "r²SCAN0 single point (24 atoms, 30 k-points, spin-polarised): 15 min on 16 vCPUs (Intel Xeon).", "PBEsol+U single point (48 atoms, 6 k-points, spin-polarised): 52 s on 4 vCPUs (AMD EPYC).", "r²SCAN0 relaxation (48 atoms, 8 k-points, spin-polarised, 8 steps): 1.7 h on 32 vCPUs (Intel Xeon).", "r²SCAN single point with band energies, 2 runs (24 atoms, 144 k-points, spin-polarised): 3.3 min (bands at 197 k-points) and 3.4 min (bands at 22 k-points) on 16 vCPUs (Intel Xeon).", "r²SCAN0 single point with band energies (24 atoms, 30 k-points, bands at 4 k-points, spin-polarised): 7.9 min on 16 vCPUs (AMD EPYC).", "Together these used 110 vCPU-hours."]}}